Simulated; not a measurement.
{"formula": "HgCdPCl2", "space_group": "C2/m", "property": "effective masses", "method": {"name": "r²SCAN+rVV10 without spin–orbit coupling or phonons, as the bare bands' conductivity masses, averaged over each edge's carriers at 300 K", "program": "The DFT code and BoltzTraP2 26.3.1", "known_error": "In our tests against HSE06 with spin–orbit coupling, r²SCAN's mean masses were 8% off for the electrons of 12 semiconductors and 13% off for the holes of nine, which were mostly too light."}, "notes": ["A carrier's mass is the harmonic mean over directions.", "The distance to the next band is the least at one k-point, among the states within 0.1 eV of the edge.", "Spin–orbit coupling on its heavy atoms can change the masses markedly.", "Coordinates of k are in the reciprocal axes of the conventional cell.", "The remaining notes are on the crystal's structure and ground state.", "The gap in r²SCAN+rVV10 is typically 20 to 30% too narrow, by our tests."], "structure": {"cell": {"a": 8.51, "b": 7.837, "c": 7.825, "beta": 115.85}, "sites": [["Hg", "4e", 0.25, 0.25, 0], ["Cd", "4i", 0.2014, 0, 0.4384], ["P", "4i", 0.1401, 0, 0.0926], ["Cl", "4h", 0, 0.2279, 0.5], ["Cl", "4i", 0.3974, 0, 0.7777]], "relaxed_in": "r²SCAN+rVV10", "starting_structure": "a calculated one, made by putting other elements into a structure from the Materials Project or the Crystallography Open Database and relaxing it with the learned potential PET-OMat"}, "values": {"electron_mass_mₑ": 0.41, "electron_masses_by_direction_mₑ": {"at 11° from c": 0.38, "along b": 0.39, "at 11° from the normal to the bc plane": 0.47}, "electron_density_of_states_mass_mₑ": 0.63, "effective_density_of_conduction_states_at_300_K_per_cm3": 1.3e+19, "conduction_bottom_at": "near k = (0.35, 0.01, 0)", "distance_to_the_next_conduction_band_eV": 1.13, "hole_mass_mₑ": 0.84, "hole_masses_by_direction_mₑ": {"at 2° from a": 0.53, "along b": 0.65, "at 2° from the normal to the ab plane": 6.8}, "hole_density_of_states_mass_mₑ": 2.5, "effective_density_of_valence_states_at_300_K_per_cm3": 1e+20, "valence_top_at": "zone-boundary point k = (0.5, 0.5, −0.5)", "distance_to_the_next_valence_band_eV": 0.42}, "ground_state": {"method": "r²SCAN+rVV10", "program": "dft", "energy_above_hull_meV_per_atom": 19, "magnetic_order": "none"}, "run_times": {"this_property": ["r²SCAN+rVV10 single point with band energies, 5 runs (10 atoms, 45 k-points): from 6 s (bands at 70 k-points) to 16 s (bands at 320 k-points) on 16 vCPUs, summing to 55 s.", "r²SCAN+rVV10 single point with band energies (10 atoms, 45 k-points, bands at 1 k-point): 7 s on 4 vCPUs (Intel Xeon).", "BoltzTraP2, band interpolation and Boltzmann transport (10 atoms, 3 bands, 568 irreducible k-points): 5 s on 4 vCPUs (AMD EPYC).", "Together these used 15 vCPU-minutes."]}}